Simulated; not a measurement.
{"material": "amorphous SiO₂/largely crystalline HfO₂ with an oxide layer of 75% Ge and 25% Th", "family": "dipole layers between amorphous silica and largely crystalline hafnia", "design": {"dopant": "Ge", "codopant": "Th", "share": 25}, "added_cations_1e14_per_cm2": {"Ge": 5.44, "Th": 1.81}, "method": "Learned potentials made this structure. NEP89 quenched the two films, and PET-MAD relaxed them, and then, with every mass set to 25 u, melted the middle of the stack at 5000 K, held it at 3200 K for 4.5 ps, cooled it to 1400 K in 9 ps and then to 100 K, and relaxed it. r²SCAN at 500 eV (PAW, Γ point, dipole correction) then relaxed it for up to 12 steps, towards 0.12 eV/Å. Atoms tagged 0 stayed where the potentials put them, and those tagged 2 moved as one body. The undoped stacks' and crystalline oxides' values were calculated beforehand in the DFT code, with the same PAW files. A threshold shift is the vacuum step of a blank, which is the same stack with a layer of HfO₂, less this stack's.", "check_against_measurements": "This method missed its check: for six elements, differences between mean shifts were 0.32 V off, where 0.25 was allowed and predicting no change gives 0.44. That supports a large change's direction, and not its size. The other quantities are unchecked. No measured shift was compared for Ge. No measured shift was compared for Th.", "limits": "There is no silicon channel, gate metal or fixed charge, and the layer was put at the interface by hand. The potentials have no explicit long-range electrostatics. PET-MAD's energies favour large dipoles more than r²SCAN's do, so it probably exaggerates differences between layers. The slab's free faces can set its gap. The melt's height is fixed by an assumed volume for each oxide, which the added thickness mostly repeats.", "note": "This is one small glass. Its step scatters from glass to glass by 0.6 to 1.2 V, depending on the layer, so only the mean of many is a prediction. A state's shares are as the DFT code divides it among the atoms, and another division would give other shares.", "zero_of_the_shifts": "The blank only adds HfO₂ to HfO₂, which should shift nothing, yet its vacuum step lies 0.26 ± 0.05 V from that of the stack with no layer, for an unknown cause. So the zero of these shifts is unsure by about that much, and those from the blank were mostly more negative than the measured ones. This layer's mean shift is negative from the blank and positive from the stack with no layer, so the calculation doesn't show which way it moves a threshold.", "threshold_shift_of_all_cells_V": {"mean": -0.106, "standard_error": 0.07, "cells": 124, "mean_from_the_stack_with_no_layer": 0.166}, "r2SCAN": {"vacuum_step_hafnia_less_silica_eV": -1.811, "slab_gap_eV": 4.325, "highest_filled_state_shares": {"O": 0.94, "Si": 0.0, "Hf": 0.01, "Ge": 0.01, "Th": 0.02}, "lowest_empty_state_shares": {"O": 0.56, "Si": 0.02, "Hf": 0.2, "Ge": 0.18, "Th": 0.03}, "threshold_shift_V": -0.03, "largest_force_left_eV_per_angstrom": 0.096, "dopants": {"Ge": {"effective_coordination_number": 4.08, "oxygen_bond_angstrom": 1.763, "share_of_its_oxygens_on_Si": 0.35, "share_of_its_oxygens_on_Hf": 0.3}, "Th": {"effective_coordination_number": 4.85, "oxygen_bond_angstrom": 2.259, "share_of_its_oxygens_on_Si": 0.33, "share_of_its_oxygens_on_Hf": 0.44}}, "Si_O_Si_bridges": 42, "oxygens_on_one_Si": 11, "O_O_bonds": 0}, "structure_from_the_learned_potentials": {"cell_angstrom": [10.5, 10.5, 30.0], "elements": "O Si O Si O O Si Si O Si O Si O O O O Si O O O O Si Si O O O Si O O O O O Si O O O O Si O O O O Si O O Si Si Si O O O Si O O Si O O O O O O Si Si O O O O O Si Si Si Si O Hf O O Hf O O O Hf Hf O O O Hf O Hf O Hf O O Hf O O O O Hf O O O O O Hf Hf O O Hf Hf O O Hf Hf O Hf O O Hf O O O O O O O O Hf O Hf O Hf O O O O O O Hf O O O Hf Hf Hf Ge O O Ge O Th O Ge O Th O O Ge O O O O Ge O O Ge O O O", "tags": "001110000111110001010111100110010101011101101011111100110110000000000011112222222112121111212222121111112121222222222121111222211122121211112111111111111111111111111111", "positions_angstrom": [[10.264, 2.8, 5.74], [2.263, 7.018, 7.285], [2.879, 1.984, 15.563], [6.502, 10.423, 15.932], [3.682, 8.872, 10.859], [3.798, 2.827, 8.53], [10.419, 5.594, 7.78], [8.931, 3.667, 6.249], [3.517, 6.931, 6.282], [4.335, 6.793, 14.25], [4.706, 4.63, 11.859], [4.908, 1.506, 9.248], [7.293, 5.453, 12.572], [7.278, 1.942, 12.098], [2.628, 7.058, 8.865], [5.298, 7.05, 8.105], [6.586, 6.3, 8.698], [0.385, 10.227, 13.941], [7.691, 7.498, 8.763], [9.006, 6.502, 10.873], [1.378, 5.684, 7.102], [0.996, 0.542, 12.695], [3.847, 10.326, 11.594], [7.763, 4.134, 10.523], [0.348, 0.206, 11.253], [4.754, 1.205, 6.588], [3.985, 2.627, 6.925], [9.017, 2.11, 10.023], [2.454, 2.673, 18.602], [5.816, 10.239, 8.559], [1.142, 0.468, 6.37], [3.226, 7.887, 14.67], [9.658, 3.0, 8.81], [0.605, 2.099, 12.923], [2.437, 2.69, 6.377], [0.436, 4.308, 14.41], [10.167, 6.987, 8.557], [5.852, 5.817, 11.864], [3.368, 5.494, 13.892], [6.266, 2.221, 9.678], [7.506, 3.908, 5.463], [1.189, 8.253, 10.75], [7.553, 2.53, 10.61], [3.308, 9.922, 7.68], [9.784, 4.322, 12.147], [5.055, 7.336, 6.518], [0.368, 9.53, 10.178], [9.052, 7.501, 9.601], [6.127, 6.139, 10.29], [7.166, 0.479, 14.518], [9.342, 9.023, 10.006], [3.207, 5.128, 12.31], [1.452, 8.335, 6.777], [1.031, 9.946, 8.777], [2.652, 7.655, 10.403], [1.967, 4.116, 12.195], [5.306, 8.948, 6.295], [2.878, 6.395, 11.369], [5.252, 6.972, 12.887], [5.923, 6.235, 5.653], [10.247, 4.506, 8.962], [1.723, 9.815, 7.355], [6.281, 4.722, 6.224], [6.855, 5.044, 7.713], [4.933, 3.802, 6.296], [8.547, 2.899, 7.632], [9.44, 5.187, 6.559], [0.447, 2.175, 8.225], [0.943, 2.064, 6.656], [4.836, 10.209, 7.253], [0.575, 3.695, 12.906], [8.528, 5.129, 11.56], [4.153, 8.168, 17.292], [0.662, 9.269, 19.125], [0.677, 6.381, 24.474], [0.671, 8.823, 24.535], [9.426, 2.435, 24.113], [2.422, 6.43, 22.515], [4.172, 6.38, 24.472], [2.423, 1.183, 22.531], [2.422, 7.676, 24.104], [4.323, 3.978, 18.948], [0.76, 1.048, 17.165], [9.423, 9.155, 22.722], [4.221, 7.789, 20.465], [5.925, 2.435, 24.113], [4.166, 0.05, 20.917], [5.91, 1.376, 20.419], [9.248, 5.507, 18.738], [2.424, 6.596, 20.38], [5.92, 6.434, 22.514], [4.149, 2.561, 20.45], [0.676, 5.018, 22.997], [2.423, 3.901, 22.716], [7.674, 8.823, 24.537], [0.674, 3.58, 24.532], [7.71, 0.054, 20.813], [9.423, 7.679, 24.106], [8.583, 4.54, 16.377], [4.189, 5.28, 20.786], [7.622, 7.863, 20.617], [5.981, 5.267, 18.866], [7.69, 2.554, 20.756], [9.386, 6.81, 20.419], [4.173, 10.269, 23.013], [0.693, 0.064, 20.844], [9.426, 6.431, 22.518], [0.695, 4.006, 19.162], [7.675, 10.271, 23.016], [5.925, 3.905, 22.718], [7.675, 1.138, 24.49], [2.424, 2.433, 24.113], [0.673, 10.27, 23.014], [9.427, 3.901, 22.714], [7.677, 5.017, 22.995], [0.677, 1.136, 24.49], [4.172, 8.821, 24.534], [9.471, 1.451, 20.422], [4.175, 1.135, 24.489], [9.413, 2.961, 18.94], [2.452, 5.233, 18.822], [0.61, 5.297, 20.748], [0.802, 2.576, 20.556], [5.925, 9.159, 22.726], [7.677, 3.58, 24.528], [5.924, 1.187, 22.531], [5.923, 7.677, 24.104], [2.524, 10.418, 18.947], [7.73, 9.38, 19.095], [9.396, 8.115, 18.809], [4.173, 5.017, 22.996], [2.422, 9.156, 22.722], [7.691, 5.291, 20.847], [9.424, 1.182, 22.532], [0.784, 9.014, 16.982], [7.672, 6.382, 24.468], [9.464, 0.102, 18.921], [2.493, 1.314, 20.415], [2.233, 7.891, 18.819], [6.19, 7.928, 18.556], [4.173, 3.578, 24.529], [7.647, 3.94, 19.3], [4.172, 9.202, 19.054], [5.95, 6.644, 20.357], [5.864, 7.604, 16.721], [5.261, 2.51, 14.11], [0.812, 3.749, 16.964], [6.179, 1.244, 13.266], [0.639, 7.833, 20.664], [2.111, 7.306, 16.509], [5.193, 6.381, 15.596], [9.966, 3.686, 15.726], [9.437, 2.096, 15.412], [9.852, 10.489, 15.879], [5.201, 0.0, 12.508], [3.977, 0.954, 10.415], [4.605, 2.408, 15.748], [5.847, 10.405, 19.018], [5.378, 0.984, 16.435], [0.042, 6.476, 16.412], [5.924, 8.972, 15.602], [8.97, 6.165, 17.032], [7.716, 10.204, 16.997], [7.672, 7.198, 16.597], [1.894, 2.279, 16.953], [6.065, 2.749, 18.864], [4.423, 3.686, 16.902], [2.596, 0.252, 12.524]]}, "structure_after_r2SCAN": {"cell_angstrom": [10.5, 10.5, 30.0], "elements": "O Si O Si O O Si Si O Si O Si O O O O Si O O O O Si Si O O O Si O O O O O Si O O O O Si O O O O Si O O Si Si Si O O O Si O O Si O O O O O O Si Si O O O O O Si Si Si Si O Hf O O Hf O O O Hf Hf O O O Hf O Hf O Hf O O Hf O O O O Hf O O O O O Hf Hf O O Hf Hf O O Hf Hf O Hf O O Hf O O O O O O O O Hf O Hf O Hf O O O O O O Hf O O O Hf Hf Hf Ge O O Ge O Th O Ge O Th O O Ge O O O O Ge O O Ge O O O", "tags": "001110000111110001010111100110010101011101101011111100110110000000000011112222222112121111212222121111112121222222222121111222211122121211112111111111111111111111111111", "positions_angstrom": [[10.264, 2.8, 5.74], [2.263, 7.018, 7.285], [2.998, 1.931, 15.408], [6.634, 10.38, 15.744], [3.764, 8.854, 10.784], [3.798, 2.827, 8.53], [10.419, 5.594, 7.78], [8.931, 3.667, 6.249], [3.517, 6.931, 6.282], [4.476, 6.744, 14.141], [4.782, 4.56, 11.794], [4.904, 1.516, 9.218], [7.385, 5.286, 12.505], [7.339, 1.976, 12.004], [2.628, 7.058, 8.865], [5.298, 7.05, 8.105], [6.586, 6.3, 8.698], [0.49, 10.176, 13.871], [7.691, 7.498, 8.763], [9.037, 6.475, 10.863], [1.378, 5.684, 7.102], [1.116, 0.509, 12.65], [3.935, 10.291, 11.536], [7.843, 4.113, 10.365], [0.426, 0.211, 11.225], [4.754, 1.205, 6.588], [3.985, 2.627, 6.925], [9.041, 2.04, 9.974], [2.64, 2.675, 18.416], [5.816, 10.239, 8.559], [1.142, 0.468, 6.37], [3.398, 7.886, 14.488], [9.658, 3.0, 8.81], [0.785, 2.072, 12.9], [2.437, 2.69, 6.377], [0.498, 4.334, 14.238], [10.167, 6.987, 8.557], [5.955, 5.712, 11.822], [3.489, 5.448, 13.826], [6.278, 2.226, 9.602], [7.506, 3.908, 5.463], [1.25, 8.249, 10.767], [7.581, 2.513, 10.505], [3.308, 9.922, 7.68], [9.878, 4.202, 11.967], [5.055, 7.336, 6.518], [0.404, 9.508, 10.184], [9.054, 7.494, 9.602], [6.177, 6.094, 10.269], [7.304, 0.485, 14.368], [9.377, 8.996, 10.05], [3.301, 5.094, 12.24], [1.452, 8.335, 6.777], [1.031, 9.946, 8.777], [2.706, 7.651, 10.392], [2.057, 4.104, 12.069], [5.306, 8.948, 6.295], [2.991, 6.403, 11.355], [5.415, 6.902, 12.815], [5.923, 6.235, 5.653], [10.247, 4.506, 8.962], [1.723, 9.815, 7.355], [6.281, 4.722, 6.224], [6.855, 5.044, 7.713], [4.933, 3.802, 6.296], [8.547, 2.899, 7.632], [9.44, 5.187, 6.559], [0.447, 2.175, 8.225], [0.943, 2.064, 6.656], [4.836, 10.209, 7.253], [0.675, 3.656, 12.772], [8.612, 5.047, 11.462], [4.349, 8.246, 17.082], [0.853, 9.272, 18.917], [0.879, 6.376, 24.254], [0.874, 8.818, 24.315], [9.629, 2.43, 23.893], [2.625, 6.425, 22.295], [4.375, 6.375, 24.252], [2.626, 1.178, 22.311], [2.625, 7.671, 23.884], [4.521, 3.961, 18.739], [0.891, 1.048, 17.094], [9.625, 9.15, 22.502], [4.424, 7.774, 20.252], [6.128, 2.43, 23.893], [4.357, 0.048, 20.707], [6.109, 1.377, 20.204], [9.447, 5.515, 18.542], [2.625, 6.593, 20.164], [6.123, 6.429, 22.294], [4.349, 2.557, 20.243], [0.878, 5.012, 22.777], [2.626, 3.896, 22.496], [7.877, 8.818, 24.317], [0.876, 3.574, 24.312], [7.91, 0.051, 20.615], [9.626, 7.674, 23.886], [8.733, 4.532, 16.248], [4.387, 5.27, 20.573], [7.813, 7.855, 20.421], [6.173, 5.254, 18.65], [7.886, 2.55, 20.533], [9.582, 6.811, 20.212], [4.376, 10.264, 22.793], [0.886, 0.064, 20.622], [9.629, 6.426, 22.298], [0.89, 4.0, 18.97], [7.877, 10.266, 22.796], [6.128, 3.9, 22.498], [7.878, 1.132, 24.27], [2.627, 2.428, 23.893], [0.876, 10.264, 22.794], [9.63, 3.896, 22.494], [7.88, 5.012, 22.775], [0.88, 1.131, 24.27], [4.374, 8.816, 24.314], [9.662, 1.449, 20.202], [4.378, 1.13, 24.269], [9.617, 2.959, 18.745], [2.646, 5.243, 18.604], [0.809, 5.295, 20.541], [0.999, 2.576, 20.365], [6.127, 9.154, 22.506], [7.88, 3.575, 24.308], [6.127, 1.182, 22.311], [6.126, 7.672, 23.884], [2.724, 10.428, 18.74], [7.91, 9.365, 18.908], [9.582, 8.109, 18.602], [4.376, 5.012, 22.776], [2.625, 9.15, 22.502], [7.894, 5.277, 20.627], [9.627, 1.177, 22.312], [0.971, 9.01, 16.81], [7.874, 6.377, 24.248], [9.621, 0.092, 18.708], [2.689, 1.317, 20.204], [2.438, 7.905, 18.627], [6.383, 7.896, 18.354], [4.376, 3.573, 24.309], [7.845, 3.931, 19.069], [4.354, 9.207, 18.856], [6.149, 6.627, 20.142], [6.047, 7.593, 16.536], [5.352, 2.482, 13.954], [0.983, 3.741, 16.774], [6.274, 1.215, 13.137], [0.835, 7.833, 20.454], [2.307, 7.322, 16.338], [5.293, 6.337, 15.514], [10.101, 3.671, 15.576], [9.577, 2.078, 15.295], [9.978, 10.476, 15.791], [5.321, -0.052, 12.397], [3.993, 0.957, 10.393], [4.722, 2.344, 15.584], [6.039, 10.388, 18.838], [5.465, 0.889, 16.25], [0.223, 6.457, 16.211], [6.141, 8.91, 15.361], [9.158, 6.172, 16.842], [7.829, 10.174, 16.833], [7.851, 7.182, 16.381], [2.03, 2.252, 16.795], [6.265, 2.733, 18.648], [4.592, 3.639, 16.716], [2.704, 0.176, 12.504]]}, "run_times": ["melt and quench of 2 cells with the learned potential PET-MAD, 64 runs (168 atoms): 2,076 to 5,942 s each on 4 vCPUs (AMD EPYC, Intel Xeon).", "r²SCAN relaxation, 127 runs (168 atoms): 163 to 1,431 s each on 16 vCPUs (AMD EPYC, Intel Xeon).", "HSE06 single point, 4 runs (168 atoms): 518 to 877 s each on 16 vCPUs (AMD EPYC, Intel Xeon)."]}